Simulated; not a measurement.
{"formula": "Mg2Ge3O8", "space_group": "C2/m", "property": "effective masses", "method": {"name": "r²SCAN without spin–orbit coupling or phonons, as the bare bands' conductivity masses, averaged over each edge's carriers at 300 K", "program": "The DFT code and BoltzTraP2 26.3.1"}, "notes": ["A carrier's mass is the harmonic mean over directions.", "The distance to the next band is the least at one k-point, among the states within 0.1 eV of the edge.", "Coordinates of k are in the reciprocal axes of the conventional cell.", "The remaining notes are on the crystal's structure and ground state.", "The gap in r²SCAN is typically 20 to 30% too narrow, by our tests."], "caution": "Some of these results are doubtful; see the notes after them.", "structure": {"cell": {"a": 9.914, "b": 5.691, "c": 4.882, "beta": 102.7}, "sites": [["Mg", "4i", 0.2874, 0, 0.8952], ["Ge", "2a", 0, 0, 0], ["Ge", "4h", 0, 0.2603, 0.5], ["O", "4i", 0.0999, 0, 0.3729], ["O", "4i", 0.3946, 0, 0.599], ["O", "8j", 0.1134, 0.2262, 0.8698]], "relaxed_in": "r²SCAN", "starting_structure": "a calculated one from the Alexandria database"}, "values": {"electron_mass_mₑ": 0.35, "electron_masses_by_direction_mₑ": {"along b": 0.32, "at 3° from c": 0.33, "at 3° from the normal to the bc plane": 0.43}, "electron_density_of_states_mass_mₑ": 0.35, "effective_density_of_conduction_states_at_300_K_per_cm3": 5.2e+18, "conduction_bottom_at": "Γ", "distance_to_the_next_conduction_band_eV": 3.01, "hole_mass_mₑ": 4.5, "hole_masses_by_direction_mₑ": {"along b": 2.8, "at 23° from the normal to the bc plane": 4.4, "at 23° from c": 11}, "hole_density_of_states_mass_mₑ": 11, "effective_density_of_valence_states_at_300_K_per_cm3": 9.3e+20, "valence_top_at": "near k = (0.15, 0.48, −0.29)", "distance_to_the_next_valence_band_eV": 0.03}, "ground_state": {"method": "r²SCAN", "program": "dft", "energy_above_hull_meV_per_atom": 37, "magnetic_order": "none"}, "notes_on_the_results": {"on_the_method": {"known_error": "We have no test on bands as narrow as its holes', whose masses depend strongly on the functional, and whose real carriers often hop as small polarons, while in our tests the electrons' masses of 12 semiconductors were 8% off HSE06's."}}, "run_times": {"this_property": ["r²SCAN single point with band energies, 2 runs (13 atoms, 64 k-points): 4 s (bands at 1 k-point) and 11 s (bands at 113 k-points) on 4 vCPUs (AMD EPYC).", "r²SCAN single point with band energies, 4 runs (13 atoms, 64 k-points): from 6 s (bands at 263 k-points) to 8 s (bands at 320 k-points) on 16 vCPUs (AMD EPYC), summing to 28 s.", "BoltzTraP2, band interpolation and Boltzmann transport (13 atoms, 5 bands, 626 irreducible k-points): 12 s on 4 vCPUs (AMD EPYC).", "Together these used 9.3 vCPU-minutes."]}}